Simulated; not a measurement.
{"material": "amorphous In₃₀Sn₂₇Ge₂₆Zn₁₇ oxide", "family": "amorphous oxide semiconductors", "design": {"base": "In", "second": "Ge", "second_percent": 26, "third": "Zn", "third_percent": 17, "fourth": "Sn", "fourth_percent": 27}, "nominal_atomic_percent": {"Ge": 9.7, "In": 11.19, "O": 62.69, "Sn": 10.07, "Zn": 6.34}, "method": "One cell of this glass, which learned potentials quenched from the melt and DFT then relaxed. One cell's values scatter about the glass's. Springs kept the hot anions from pairing. So fast a quench leaves more disorder than a real glass has, and the composition may really crystallise or unmix. VASP then calculated the cells in r²SCAN+rVV10 at one k-point, without spin. A cell counts as relaxed if no force is over 0.15 eV/Å. A learned potential proposes how the ions follow a strain or a field, and directions in which it slides are pinned. That can leave one cell's modulus a fifth too high. The moduli are Voigt's averages, an upper bound. Neighbours are counted within 1.32 times the cation's usual distance to its three nearest anions, and their means are over the cations. The mean bond length averages each kind of bond's median. The formation energy is from the elements' crystals and molecules, whose runs had their own cutoff and k-meshes, with no correction. The electrons' responses are plain r²SCAN's. ε∞ is from our DFT code, by perturbation theory on a 3×3×3 mesh, with the cells as VASP had relaxed them. The ions' part of κ is VASP's, with Born charges from a finite field at one k-point. The spectrum is VASP's, of independent electrons on a 3×3×3 mesh, with the empty bands raised by HSE06's shift. Tauc's line is fitted where α is 30,000 to 200,000 per cm, and no gap is given where it ends well below the cells' lowest transitions. The index is at 633 nm, from our DFT code's ε∞, with that spectrum's dispersion.", "check_against_measurements": {"summary": "Against measurements on dense films and bulk glasses of oxides and oxynitrides, this method's mean error, and its root-mean-square error in a change, were: density 1% low and 5% (45 cases); Young's modulus 18% low and 21% (29 cases); index 1% high and 3% (34 cases); dielectric constant κ 3% low and 37% (76 cases); Tauc gap 13% low and 23% (31 cases, and 1 with no value). Over amorphous materials of all sorts, they were 1% high and 2% for 50 bond lengths, and 1% high and 13% for 53 coordination numbers. No formation energy or thermal conductivity was compared. Those cases had ε∞ from VASP's finite field at one k-point, so the index and κ with our DFT code's ε∞ haven't been compared with measurements.", "properties": {"density": {"bar": "met", "least_change_taken_as_resolved": "12%"}, "Young's modulus": {"bar": "missed, with an error in a change of 21% (23% among films), against a bar of 11% and 64% for predicting no change", "least_change_taken_as_resolved": "26%"}, "refractive index": {"bar": "missed, with an error in a change of 4.1% among films, against a bar of 3.5% and 19% for predicting no change", "least_change_taken_as_resolved": "7%"}, "dielectric constant κ": {"bar": "missed, with an error in a change of 37% (45% among films), against a bar of 15% and 90% for predicting no change", "least_change_taken_as_resolved": "57%"}, "mean bond length": {"bar": "missed, with an error in a change of 2.7% among films, against a bar of 2% and 22% for predicting no change", "least_change_taken_as_resolved": "4%"}, "mean coordination number": {"bar": "missed, with an error in a change of 13% (15% among films), against a bar of 10% and 69% for predicting no change", "least_change_taken_as_resolved": "17%"}}}, "atoms_in_the_cell": {"Ge": 10, "In": 10, "O": 62, "Sn": 10, "Zn": 7}, "density_g_per_cm3": 6.084, "youngs_modulus_gpa": 103.779, "mean_coordination": 5.405, "mean_bond_length_angstrom": 2.028, "formation_energy_ev_per_atom": -1.752, "static_dielectric_constant": 13.674, "refractive_index": 2.047, "bulk_modulus_gpa": 89.683, "shear_modulus_gpa": 39.697, "electronic_dielectric_constant": 4.021, "hse06_gap_between_levels_at_gamma_ev": 2.364, "failures": [], "structure_from_the_learned_potential": {"cubic_cell_side_angstrom": 10.74, "positions_angstrom": {"Ge": [[7.654, 3.926, 1.644], [2.689, 1.302, 10.074], [9.796, 0.6, 1.039], [2.036, 9.934, 1.778], [2.396, 3.463, 4.594], [8.153, 6.699, 8.934], [8.546, 1.171, 5.988], [4.988, 9.962, 10.316], [4.881, 8.847, 2.823], [3.437, 4.281, 10.626]], "In": [[4.143, 1.556, 2.401], [9.488, 3.506, 4.129], [0.75, 3.091, 1.668], [5.341, 6.701, 0.381], [10.294, 8.791, 10.153], [10.187, 1.769, 8.927], [7.29, 9.224, 5.185], [4.502, 6.188, 4.38], [8.958, 6.449, 1.443], [3.684, 4.209, 7.562]], "O": [[4.929, 4.341, 9.587], [2.667, 8.405, 1.29], [10.476, 3.739, 8.475], [9.166, 5.8, 10.119], [3.778, 0.294, 6.748], [6.78, 1.607, 8.766], [0.843, 9.046, 8.453], [3.044, 8.382, 7.021], [0.33, 10.01, 1.024], [8.266, 0.209, 1.756], [2.36, 0.88, 1.129], [10.54, 1.44, 2.689], [5.549, 1.558, 3.917], [4.314, 5.966, 6.637], [2.203, 2.955, 10.691], [1.458, 1.046, 8.812], [6.964, 5.483, 1.27], [2.446, 1.763, 3.961], [7.534, 2.825, 0.34], [8.28, 7.535, 3.218], [9.332, 0.023, 10.033], [6.299, 7.84, 6.37], [8.842, 8.314, 8.551], [4.055, 1.957, 9.072], [5.316, 0.724, 0.476], [1.338, 10.245, 5.877], [0.021, 7.025, 2.475], [10.306, 2.12, 0.27], [0.663, 7.631, 5.504], [9.555, 5.31, 5.127], [2.521, 6.747, 3.674], [6.883, 0.252, 6.355], [9.332, 4.374, 2.104], [4.285, 8.518, 4.551], [2.113, 3.7, 6.268], [4.544, 3.169, 1.075], [6.437, 6.89, 9.255], [7.455, 3.058, 3.178], [8.268, 5.627, 7.563], [6.425, 9.634, 3.288], [7.878, 2.788, 5.665], [2.473, 5.0, 9.184], [0.923, 7.159, 10.473], [3.796, 10.226, 2.552], [4.011, 4.042, 4.096], [1.361, 9.743, 3.441], [8.853, 7.961, 5.796], [9.206, 0.614, 7.511], [10.29, 1.989, 5.418], [5.849, 9.812, 8.77], [1.01, 3.962, 3.591], [0.428, 6.346, 7.922], [8.555, 8.205, 0.455], [5.138, 2.921, 6.636], [0.928, 4.949, 0.844], [5.515, 8.827, 0.802], [5.17, 7.133, 2.555], [3.275, 10.259, 9.778], [3.52, 5.682, 0.965], [3.962, 7.548, 9.447], [8.678, 0.093, 4.568], [6.38, 5.235, 4.731]], "Sn": [[2.271, 10.221, 7.698], [5.386, 1.059, 7.457], [1.821, 6.639, 1.689], [0.706, 0.707, 4.389], [5.776, 2.507, 10.247], [5.998, 3.292, 4.836], [4.942, 7.564, 7.739], [2.33, 8.497, 4.959], [0.397, 5.267, 9.637], [9.921, 7.136, 4.294]], "Zn": [[7.846, 10.359, 8.76], [7.749, 9.064, 1.918], [7.478, 6.244, 5.95], [10.346, 8.065, 7.173], [7.279, 0.918, 3.223], [2.102, 7.377, 8.794], [10.094, 4.96, 6.977]]}}, "structure_relaxed_by_dft": {"cubic_cell_side_angstrom": 10.718, "positions_angstrom": {"Ge": [[7.643, 3.9, 1.614], [2.671, 1.308, 10.047], [9.766, 0.605, 1.041], [2.025, 9.914, 1.778], [2.377, 3.458, 4.597], [8.142, 6.676, 8.926], [8.531, 1.17, 5.973], [4.938, 9.888, 10.266], [4.869, 8.839, 2.819], [3.459, 4.278, 10.61]], "In": [[4.119, 1.561, 2.399], [9.465, 3.501, 4.113], [0.758, 3.083, 1.667], [5.35, 6.69, 0.399], [10.269, 8.778, 10.135], [10.127, 1.774, 8.912], [7.296, 9.187, 5.158], [4.498, 6.186, 4.388], [8.946, 6.436, 1.453], [3.688, 4.213, 7.556]], "O": [[4.951, 4.324, 9.561], [2.683, 8.385, 1.294], [10.473, 3.733, 8.465], [9.166, 5.785, 10.112], [3.739, 0.312, 6.705], [6.765, 1.561, 8.727], [0.832, 9.032, 8.444], [3.048, 8.385, 7.021], [0.317, 9.983, 1.035], [8.229, 0.219, 1.749], [2.334, 0.883, 1.121], [10.498, 1.445, 2.692], [5.52, 1.545, 3.919], [4.311, 5.977, 6.644], [2.218, 2.962, 10.679], [1.428, 1.063, 8.787], [6.96, 5.468, 1.254], [2.409, 1.752, 3.963], [7.534, 2.807, 0.297], [8.264, 7.533, 3.224], [9.297, 0.023, 10.019], [6.303, 7.81, 6.343], [8.807, 8.304, 8.535], [4.041, 1.957, 9.031], [5.274, 0.695, 0.43], [1.299, 10.219, 5.875], [0.025, 7.008, 2.478], [10.29, 2.127, 0.269], [0.688, 7.577, 5.505], [9.525, 5.301, 5.115], [2.523, 6.732, 3.669], [6.861, 0.251, 6.293], [9.32, 4.351, 2.088], [4.274, 8.526, 4.553], [2.103, 3.709, 6.276], [4.568, 3.16, 1.082], [6.423, 6.858, 9.243], [7.428, 3.044, 3.153], [8.269, 5.594, 7.559], [6.413, 9.625, 3.288], [7.852, 2.786, 5.643], [2.492, 5.015, 9.174], [0.927, 7.155, 10.468], [3.774, 10.217, 2.551], [3.996, 4.032, 4.087], [1.341, 9.707, 3.442], [8.862, 7.962, 5.796], [9.181, 0.593, 7.496], [10.267, 2.008, 5.43], [5.802, 9.742, 8.702], [0.998, 3.973, 3.587], [0.436, 6.338, 7.912], [8.528, 8.176, 0.446], [5.128, 2.921, 6.614], [0.943, 4.942, 0.854], [5.521, 8.81, 0.812], [5.178, 7.12, 2.57], [3.233, 10.239, 9.734], [3.534, 5.674, 0.976], [3.979, 7.601, 9.465], [8.713, 0.08, 4.556], [6.369, 5.225, 4.716]], "Sn": [[2.245, 10.219, 7.683], [5.365, 1.05, 7.405], [1.828, 6.624, 1.691], [0.658, 0.693, 4.387], [5.767, 2.472, 10.208], [5.979, 3.286, 4.812], [4.951, 7.591, 7.735], [2.326, 8.486, 4.958], [0.419, 5.262, 9.624], [9.911, 7.124, 4.295]], "Zn": [[7.828, 10.293, 8.728], [7.713, 9.053, 1.892], [7.477, 6.203, 5.946], [10.339, 8.058, 7.162], [7.25, 0.91, 3.222], [2.119, 7.384, 8.793], [10.105, 4.938, 6.953]]}}, "run_times": ["r²SCAN response to a field in our DFT code, 4 runs (97 to 102 atoms): 30 to 35 s each on one H100."]}